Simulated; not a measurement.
{"formula": "Ba8RhAu2Sn", "space_group": "P2/m", "property": "Mössbauer parameters", "of": {"nucleus": "197Au"}, "method": {"name": "r²SCAN", "program": "dft", "known_error": "Those of linear gold(I) were 11 to 38% too small, and those of square-planar gold(III) up to 1.9 mm/s off, most of all where the measured one is near zero."}, "notes": ["Spin–orbit coupling is left out, which can move the gradients at and beside Au and Sn. In our tests it moved some heavy elements' by next to nothing, and Bi's in Bi₂Se₃ by over half.", "Where the asymmetry is near 1, the signs and Vzz's axis say little.", "The line was fitted to shifts from −1.47 to +2.45 mm/s, so one outside that range may be further off."], "caution": "The crystal's structure or ground state is in some doubt; see the notes after the results.", "values": {"sites": {"Au": {"isomer_shift_mm_per_s": null, "quadrupole_splitting_mm_per_s": 0.67, "Vzz_1e21_V_per_m2": 5.62, "asymmetry": 0.9, "Vzz_axis": "along b"}}}, "structure": {"cell": {"a": 7.692, "b": 9.936, "c": 7.734, "beta": 91.15}, "sites": [["Ba", "2m", 0.2782, 0, 0.7026], ["Ba", "2n", 0.293, 0.5, 0.6781], ["Ba", "4o", 0.2016, 0.2218, 0.1842], ["Rh", "1a", 0, 0, 0], ["Au", "2l", 0.5, 0.2448, 0.5], ["Sn", "1b", 0, 0.5, 0]], "relaxed_in": "r²SCAN", "starting_structure": "a calculated one from the Alexandria database"}, "ground_state": {"method": "r²SCAN", "program": "dft", "energy_above_hull_meV_per_atom": 89, "magnetic_order": "none"}, "notes_on_the_results": {"notes": ["The parameters are for atoms at rest. Velocities are for the γ ray of 77.3 keV. The splitting has the sign of eQVzz, for the ground level's tabulated quadrupole moment Q of +547 mb (Stone, IAEA, INDC(NDS)-0833, 2021).", "At Au the isomer shift comes out as +8.41 mm/s.", "By Löwdin's projections in the DFT code, Au's d orbitals hold 9.72 electrons, and dxy + dx²−y² − (dxz + dyz)/2 − dz² is 0.00, with z along the axis of Vzz. These counts move charge from anions to cations, so they compare only between sites with like neighbours, and to about 0.03 electron. A positive imbalance makes Vzz more positive, but uneven p orbitals, which aren't counted, often outweigh it.", "The isomer shift is against a source in Pt, from the density at the nucleus by a straight line that is fitted to the measured shifts of 12 sites. It misses those by nearly a fifth of their range, so the shift isn't given as a value.", "The remaining notes are on the crystal's structure and ground state.", "Started from a learned potential's guess instead, DFT relaxes the crystal into another form, with space group Pmmm and 42.15 Å³ per atom, which is 11 meV per atom lower, and which the energy above the hull doesn't count."]}, "run_times": {"this_property": ["r²SCAN single point with electric field gradients (12 atoms, 350 k-points): 32 s on 16 vCPUs (Intel Xeon).", "r²SCAN single point with electric field gradients on a coarser k-mesh as a check (12 atoms, 150 k-points): 1.8 min on 4 vCPUs (Intel Xeon).", "r²SCAN single point (12 atoms, 150 k-points): 61 s on 16 vCPUs (Intel Xeon).", "Together these used 32 vCPU-minutes."]}}